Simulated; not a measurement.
{"formula": "CaIn3Bi4", "space_group": "C2/m", "property": "surface energy and work function", "of": {"face": "(2 0 -1)", "termination": "half a plane of In, with Bi at 0.69 Å beneath it as cut"}, "method": {"name": "r²SCAN+rVV10 on a slab", "program": "dft"}, "notes": ["The cut leaves half of one plane on each side, and a face that ends in a whole plane can have very different values.", "The cut breaks 23.5 In–Bi (3.38 to 3.60 Å), 4.7 Bi–Bi (3.35 Å), 4.7 Ca–Bi (3.48 Å) and 4.7 In–In (3.32 Å) bonds per nm², for the two new faces together.", "The slab is bare and stoichiometric. A learned potential (PET-OMat) chose its cut and starting positions, from which r²SCAN+rVV10 relaxed it.", "The values leave out spin–orbit coupling."], "caution": "Some of these results are doubtful; see the notes after them.", "values": {"surface_energy_J_per_m2": null, "work_function_eV": null}, "structure": {"cell": {"a": 11.103, "b": 4.735, "c": 9.865, "beta": 115.57}, "sites": [["Ca", "2a", 0, 0, 0], ["In", "2c", 0, 0, 0.5], ["In", "4i", 0.4972, 0, 0.2626], ["Bi", "4i", 0.245, 0, 0.3684], ["Bi", "4i", 0.2538, 0, 0.8818]], "relaxed_in": "r²SCAN+rVV10", "starting_structure": "a calculated one from the Alexandria database", "slab": {"atoms": 48, "thickness_A": 16.5, "surface_cell": {"a": 9.3, "b": 9.47, "gamma": 104.7}}}, "ground_state": {"method": "r²SCAN+rVV10", "program": "dft", "energy_above_hull_meV_per_atom": 101, "magnetic_order": "none"}, "notes_on_the_results": {"notes": ["More than 3.5 Å below the face, neighbouring atoms move 0.7 Å against each other as the slab relaxes, so it may no longer be a piece of this crystal. So its figures are unreliable, and none is given as a value."], "on_the_method": {"known_error": "None applies, since it gives no value."}}, "run_times": {"this_property": ["The learned potential PET-OMat, first guess at the structure, which DFT may not use (8 atoms): 7 s on 4 vCPUs (AMD EPYC).", "The learned potential PET-OMat, screening and relaxations of candidate slabs, 3 runs (at most 112 atoms): from 41 s (1 face) to 3.8 min (16 faces) on 16 vCPUs (AMD EPYC), summing to 5.3 min.", "r²SCAN+rVV10 relaxation in a fixed cell, 5 runs (cell with vacuum): from 40 s (16 atoms, 64 k-points, 5 steps) to 3.0 min (32 atoms, 24 k-points, 12 steps) on 16 vCPUs, summing to 8.7 min.", "r²SCAN+rVV10 single point, 10 runs: from 23 s (8 atoms, 936 k-points) to 4.1 min (48 atoms, 36 k-points, cell with vacuum) on 16 vCPUs, summing to 14 min.", "Together these used 7.5 vCPU-hours.", "These runs were for 5 cuts of its faces together."]}}